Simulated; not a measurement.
{"formula": "BaFe12O19", "space_group": "P6_3/mmc", "property": "a calculation that gave no result", "of": "relaxed structure and ground state", "method": {"name": "vdW-DF3-opt2", "program": "VASP 6.6.1", "in_general": "The crystal is relaxed with density functional theory in VASP, a plane-wave PAW code, using vdW-DF3-opt2, a nonlocal van der Waals functional, with spin. DFT starts from a learned potential's guess (PET-MAD or PET-OMat) where that lies near the starting structure, and from the starting structure too where the guess goes far. A few collinear magnetic orders are tried wherever a moment survives, and the relaxation keeps the starting symmetry unless such an order lowers it. All this is at 0 K, for perfectly ordered crystals, without zero-point energy, spin–orbit coupling or a Hubbard U. VASP gives the energies, forces and stresses, and our own optimiser moves the atoms and the cell, with the stress corrected for the finite cutoff."}, "notes": ["Its times may leave out other runs that it had begun."], "structure": {"relaxed_in": null, "starting_structure": "a measured one from the Crystallography Open Database", "before_relaxation": {"space_group": "P6_3/mmc", "cell": {"a": 5.865, "c": 23.099}, "sites": [["Ba", "2c", "1/3", "2/3", 0.25], ["Fe", "2a", 0, 0, 0], ["Fe", "2b", 0, 0, 0.25], ["Fe", "4f", "1/3", "2/3", 0.528], ["Fe", "4f", "1/3", "2/3", 0.6897], ["Fe", "12k", 0.1666, 0.3332, 0.1083], ["O", "4e", 0, 0, 0.1519], ["O", "4f", "1/3", "2/3", 0.0555], ["O", "6h", 0.812, 0.624, 0.25], ["O", "12k", 0.159, 0.318, 0.5523], ["O", "12k", 0.5, 0, 0.1493]]}}, "notes_on_the_results": {"notes": ["It was stopped before it finished."]}, "run_times": {"this_calculation": ["The learned potential PET-OMat, first guess at the structure, which DFT may not use (64 atoms): 13 s on 4 vCPUs (Intel Xeon).", "VASP, vdW-DF3-opt2 single point (64 atoms, 9 k-points, spin-polarised, light settings): 95 min on 32 vCPUs (AMD EPYC).", "The learned potential PET-OMat, finite-difference Hessian to precondition DFT's relaxation (64 atoms): 13 s on 4 vCPUs (AMD EPYC).", "VASP, vdW-DF3-opt2 relaxation, unfinished (64 atoms, 50 k-points, spin-polarised): 5.0 h on 32 vCPUs (Intel Xeon).", "Together these used 211 vCPU-hours."]}}